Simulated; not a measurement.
{"formula": "Li3Tb2TmSe6", "space_group": "C2/m", "property": "relaxed structure and formation energy", "method": {"name": "r²SCAN", "program": "our DFT code", "known_error": "On compounds of trivalent lanthanides with 4f in the core in our tests, it missed measured volumes by 1.5% and five formation enthalpies by 0.1 eV per atom on average. Its competing phases and elements may have used any of our builds. Put on one zero, their energies agreed within 0.13 meV per atom in nine of ten, but about one magnetic run in fifty ended in another state."}, "notes": ["A learned potential took the relaxation's first steps, and DFT finished it. No distortion of lower symmetry was looked for, except any that an order of spins or orbitals brings, so the crystal may be unstable against one.", "The hull is built from a list of measured and predicted phases of these elements, in the same method. Most of those were relaxed by a learned potential and then loosely by DFT, which in a few left the potential's cell as it was.", "A label such as Li1 counts that element's sites, in the structure's order.", "The formation energy is relative to bcc Li, hcp Tb (taken without spin, though weak 5d moments would lower that metal by about 20 meV per atom in r²SCAN with 4f frozen), hcp Tm (taken without spin, though weak 5d moments would lower that metal by about 25 meV per atom in r²SCAN with 4f frozen) and trigonal Se.", "Our list of phases has no other structure of this formula, so none was compared.", "Tb and Tm are calculated as trivalent, with their 4f electrons held in the core, so those moments and levels are left out. Their PAW files are pslibrary's, regenerated with an added f projector that was set by agreement with VASP.", "Holding 4f in the core leaves false steps in formation energy from one lanthanide to the next. The energy above the hull mostly cancels these steps. A frozen 4f shell overstates the lanthanides' contraction. In our r²SCAN tests against measured cells, insulators' volumes were typically 2% too large with Pr or Nd and 1 to 2% too small with Dy to Tm, against 0.5% too large with Y, La or Lu. Tm's empty 4f level may really lie below the conduction band, and narrow the gap.", "The gap in r²SCAN is typically 20 to 30% too narrow, by our tests."], "values": {"formation_energy_eV_per_atom": -1.96, "energy_above_hull_meV_per_atom": 1, "band_gap_eV": 1.97, "gap_is_direct": false, "least_direct_gap_eV": 2.52, "density_g_per_cm3": 5.9, "volume_Å3_per_atom": 23.04, "magnetic_order_without_4f_moments": "none", "dimensions_of_bonding": 3, "is_polar": false, "nearest_neighbours_Å": {"Li–Se": 2.82, "Tm–Se": 2.82, "Tb–Se": 2.86}, "neighbours": {"Li1": "6 Se (4 at 2.83 and 2 at 2.87 Å) [LiSe₆ octahedron]", "Li2": "6 Se (2 at 2.82, 2 at 2.83 and 2 at 2.88 Å) [LiSe₆ octahedron]", "Tb": "6 Se at 2.86 Å [TbSe₆ octahedron]", "Tm": "6 Se at 2.82 Å [TmSe₆ octahedron]", "Se1": "1 Tm at 2.82 Å, 3 Li (2 at 2.82 and 1 at 2.87 Å) and 2 Tb at 2.86 Å", "Se2": "1 Tm at 2.82 Å, 3 Li (2 at 2.83 and 1 at 2.88 Å) and 2 Tb at 2.86 Å"}, "shortest_distances_of_other_pairs_Å": {"Li–Tm": 3.99, "Li–Tb": 4.0}, "lowest_mixture_of_other_formulas": [{"formula": "LiTbSe2", "space_group": "R-3m", "share_of_atoms": 0.667, "formation_energy_eV_per_atom": -1.961, "structure_is_from": "the Materials Project"}, {"formula": "LiTmSe2", "space_group": "R-3m", "share_of_atoms": 0.333, "formation_energy_eV_per_atom": -1.961, "structure_is_by_analogy": true}], "energy_above_that_mixture_meV_per_atom": 1}, "structure": {"cell": {"a": 7.015, "b": 12.152, "c": 6.894, "beta": 109.82}, "sites": [["Li", "2a", 0, 0, 0], ["Li", "4g", 0, 0.3345, 0], ["Tb", "4h", 0, 0.1668, 0.5], ["Tm", "2d", 0, 0.5, 0.5], ["Se", "4i", 0.2546, 0, 0.7504], ["Se", "8j", 0.2481, 0.3356, 0.7512]], "relaxed_in": "r²SCAN", "before_relaxation": {"source": "a calculated one from the Alexandria database", "space_group": "C2/m", "cell": {"a": 7.041, "b": 12.197, "c": 6.907, "beta": 109.87}, "sites": [["Li", "2a", 0, 0, 0], ["Li", "4g", 0, 0.3339, 0], ["Tb", "4h", 0, 0.1667, 0.5], ["Tm", "2d", 0, 0.5, 0.5], ["Se", "4i", 0.255, 0, 0.7523], ["Se", "8j", 0.2489, 0.3354, 0.7531]]}}, "notes_on_the_results": {"notes": ["Through its 6 Se, each Li shares edges with 6 Li, 4 Tb and 2 Tm, and corners with 4 Tb and 2 Tm. Through its 6 Se, Tb shares edges with 6 Li, 3 Tb and 3 Tm, and corners with 6 Li. Through its 6 Se, Tm shares edges with 6 Li and 6 Tb, and corners with 6 Li.", "No moments survive from a start with parallel spins.", "The band gap is indirect, from a point near k = (0.12, 0.15, −0.03) to the zone-boundary point k = (0.5, 0.5, −0.5). The least direct gap lies at the zone-boundary point k = (0.5, 0.5, −0.5). Here k is in the reciprocal axes of the conventional cell."]}, "run_times": {"relaxation_and_ground_state": ["The learned potential PET-OMat, first guess at the structure, which DFT may not use (12 atoms): 9 s on 4 vCPUs (AMD EPYC).", "Our DFT code, r²SCAN single point, 2 runs (12 atoms): 23 s (36 k-points, spin-polarised) and 30 s (135 k-points) on 4 vCPUs (Intel Xeon).", "Our DFT code, r²SCAN relaxation (12 atoms, 36 k-points, 6 steps): 25 s on 4 vCPUs (Intel Xeon).", "Our DFT code, r²SCAN single point with band energies (12 atoms, 36 k-points, bands at 65 k-points): 14 s on 16 vCPUs (Intel Xeon).", "Our DFT code, r²SCAN single point with band energies, 3 runs (12 atoms, 36 k-points): from 20 s (bands at 30 k-points) to 27 s (bands at 15 k-points) on 4 vCPUs (Intel Xeon), summing to 69 s.", "Together these used 14 vCPU-minutes."]}}